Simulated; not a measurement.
{"formula": "VMoO5", "space_group": "P4/n", "property": "each d shell's own U and V, and the gap and moments with them", "method": {"name": "linear response for U and V, starting from the crystal as relaxed in r²SCAN+U+rVV10 (U = 1 eV on V and 2.7 eV on Mo)", "program": "dft", "settings": {"element": "V"}, "run_in": "PBEsol+U+V", "as_run": ["The DFT code calculated U and V by linear response in PBEsol, in the ground state's magnetic order and with no atom moved, and repeated that until they were self-consistent."], "by_quantity": ["band gap, spin moment of V: PBEsol with its own U and V"], "in_general": "U, the repulsion within a d shell, and V, that with the ligands' p shells, come from their occupations' response to shifted levels, self-consistently in PBEsol, on the ground state's structure and magnetic order. A U belongs to its functional and orbitals, here the 2+ ions'. Gaps missed measured ones by 0.7 eV on average. A 3d oxide's valence top can be falsely O p, as in LiCoO₂. The DFT code calculates the states, their responses and each U and V. Our own scripts take means, gaps and orbitals' shares from its outputs, and the middle of any V that it gives only as a range.", "caveats": ["U and V are calculated, but the orbitals on which they act were chosen here partly for giving gaps nearer to some measured ones, perhaps including this crystal's."]}, "notes": ["The DFT code calculated U and V by linear response in PBEsol, in the ground state's magnetic order and with no atom moved, and repeated that until they were self-consistent."], "structure": {"origin_choice": 2, "cell": {"a": 6.552, "c": 4.127}, "sites": [["V", "2c", 0.25, 0.25, 0.3434], ["Mo", "2a", 0.25, 0.75, 0], ["O", "2c", 0.25, 0.25, 0.7325], ["O", "8g", 0.0367, 0.6911, 0.7563]], "relaxed_in": "r²SCAN+U+rVV10 (U = 1 eV on V and 2.7 eV on Mo)", "starting_structure": "a measured one from the Crystallography Open Database"}, "values": {"mean_U_by_linear_response_in_eV": 6.54, "mean_V_to_the_ligands_by_linear_response_in_eV": 1.46, "band_gap_by_PBEsol+U+V_in_eV": 3.79, "largest_moment_of_an_atom_by_PBEsol+U+V_in_μB": 0.7, "d_share_of_the_valence-band_top_by_PBEsol+U+V_in_%": 28}, "notes_on_the_results": {"notes": ["U: Mo 4.03 and V 6.54 eV. V: Mo–O 0.99 eV at 1.76 Å; V–O 1.57 eV at 1.61 Å and 1.41 eV at 1.96 Å. The V–O bonds of 2.52 Å take the V of those of 1.61 Å, here and in the mean, since they join the same two atoms of the cell.", "Raising the d levels of one V atom drives electrons out of its shell at 0.342 per eV with the potential held, and at 0.108 once the other electrons have responded. U is roughly the difference of those two rates' reciprocals.", "Occupations of the natural d orbitals, out of 1: V, 3.09 electrons, majority 0.98, 0.35, 0.28 × 2, 0.21 and minority 0.30, 0.22 × 2, 0.19, 0.06; Mo, 3.84 electrons, 0.40, 0.38 × 4 of each spin.", "Band gap: U and V give 3.79 eV, the same U alone gives 3.27 eV, and plain PBEsol gives 0.59 eV.", "Moments within atomic spheres, with U and V, with the same U alone and with neither, in turn: V 0.70, 0.75 and 0.52 μB.", "Within 0.3 eV of the k-mesh's band edges, the valence band is 70% O p and 26% V d, and the conduction band 44% Mo d, 27% V d and 26% O p. Here d is counted on the 2+ ions' orbitals. So large a U sinks the filled d levels too far: the top came out mostly O p even in oxides whose real top is a 3d shell's, such as LiCoO₂, so this can't show whether the real top is d or p."]}, "run_times": {"this_calculation": ["PBEsol+U+V self-consistent Hubbard parameters by DFPT with ground states and bands (14 atoms, 3×3×3 k-mesh, 4-point q-mesh, spin-polarised): 6.2 min on 16 vCPUs (AMD EPYC)."]}}